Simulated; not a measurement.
{"formula": "Ti2NbIn", "space_group": "P4/mmm", "property": "relaxed structure and formation energy", "method": {"name": "r²SCAN", "program": "dft", "known_error": "On alloys and other crystals with few anions or none in our tests, it missed measured formation enthalpies by 0.05 eV per atom and volumes by 1.5% on average. Its competing phases and elements may have used one too. Put on one zero, their energies agreed within 0.13 meV per atom in nine of ten, but about one magnetic run in fifty ended in another state."}, "notes": ["A learned potential took the relaxation's first steps, and DFT finished it. No distortion of lower symmetry was looked for, except any that an order of spins or orbitals brings, so the crystal may be unstable against one.", "The hull is built from a list of measured and predicted phases of these elements, in the same method. Most of those were relaxed by a learned potential and then loosely by DFT, which in a few left the potential's cell as it was.", "In our tests the cohesive energies of 22 transition metals missed by 0.4 eV per atom on average, and a compound carries its elements' errors in proportion.", "The states at the Fermi level are averaged over about 0.1 eV.", "The formation energy is relative to ω-Ti (lower in r²SCAN than its usual form), bcc Nb and tetragonal In."], "caution": "Some of these results are doubtful; see the notes after them.", "values": {"formation_energy_eV_per_atom": -0.199, "energy_above_hull_meV_per_atom": 0, "cohesive_energy_eV_per_atom": 4.75, "band_gap_eV": 0.0, "states_at_fermi_level_per_eV_per_atom": 0.87, "unenhanced_sommerfeld_coefficient_mJ_per_K2_per_mol_of_atoms": 2.04, "density_g_per_cm3": 6.87, "volume_Å3_per_atom": 18.33, "magnetic_order": "antiferromagnetic", "kind_of_order_is_decided_in_this_method": false, "net_moment_μB_per_formula_unit": 0.0, "dimensions_of_bonding": 3, "is_polar": false, "nearest_neighbours_Å": {"Ti–Nb": 2.8, "Ti–In": 2.96}, "neighbours": {"Ti": "4 Nb at 2.80 Å, 5 Ti (1 at 2.95 and 4 at 3.36 Å) and 4 In at 2.96 Å", "Nb": "8 Ti at 2.80 Å, 2 In at 3.25 Å and 4 Nb at 3.36 Å", "In": "8 Ti at 2.96 Å, 2 Nb at 3.25 Å and 4 In at 3.36 Å"}, "lowest_mixture_of_other_formulas": [{"formula": "Ti3NbIn2", "space_group": "Cmmm", "share_of_atoms": 0.5, "formation_energy_eV_per_atom": -0.23, "structure_is_from": "Alexandria"}, {"formula": "Ti3In", "space_group": "Pm-3m", "share_of_atoms": 0.333, "formation_energy_eV_per_atom": -0.194, "structure_is_from": "the Materials Project"}, {"formula": "Nb", "share_of_atoms": 0.167}], "energy_above_that_mixture_meV_per_atom": -19}, "structure": {"cell": {"a": 3.361, "c": 6.491}, "sites": [["Ti", "2g", 0, 0, 0.2271], ["Nb", "1c", 0.5, 0.5, 0], ["In", "1d", 0.5, 0.5, 0.5]], "relaxed_in": "r²SCAN", "before_relaxation": {"source": "a calculated one from the Open Quantum Materials Database", "space_group": "P4/mmm", "cell": {"a": 3.363, "c": 6.473}, "sites": [["Ti", "2g", 0, 0, 0.2252], ["Nb", "1c", 0.5, 0.5, 0], ["In", "1d", 0.5, 0.5, 0.5]]}}, "notes_on_the_results": {"notes": ["Another structure of this formula, one built by analogy with a form of Ti₂NbAl, in space group Cmcm, lies 1 meV per atom above the crystal, which counts as a tie, and has nearly the same volume.", "The magnetic order is undecided, since the lowest states are too close to rank with confidence. DFT often gives a metal weak moments that the real one lacks, so this one's may not be real."]}, "run_times": {"relaxation_and_ground_state": ["The learned potential PET-MAD, first guess at the structure, which DFT may not use (4 atoms): 11 s on 4 vCPUs (AMD EPYC).", "r²SCAN single point, 9 runs: from 7 s (4 atoms, 512 k-points, light settings) to 37 s (8 atoms, 216 k-points, spin-polarised, light settings) on 4 vCPUs (AMD EPYC), summing to 2.2 min.", "r²SCAN single point (8 atoms, 1,372 k-points, spin-polarised): 28 s on 16 vCPUs (AMD EPYC).", "r²SCAN relaxation (4 atoms, 512 k-points, 5 steps): 15 s on 4 vCPUs (AMD EPYC).", "r²SCAN relaxation, 2 runs: 14 s (4 atoms, 2,744 k-points, 5 steps) and 39 s (8 atoms, 1,372 k-points, spin-polarised, 6 steps) on 16 vCPUs (AMD EPYC).", "r²SCAN single point with band energies (8 atoms, 1,372 k-points, bands at 157 k-points, spin-polarised): 26 s on 16 vCPUs (AMD EPYC).", "Together these used 39 vCPU-minutes."]}}